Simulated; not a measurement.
{"formula": "Y2PdSe", "space_group": "Cmcm", "property": "orbital make-up of the electronic states", "method": {"name": "r²SCAN, with Löwdin's projections of the states", "program": "our DFT code", "known_error": "In our tests on 61 crystals, our DFT code and VASP agreed within 0.05 eV on a centre and 1 point on a share nine times in ten, but another choice of orbitals often changes a share by 10 to 60% of itself, and typically moves a centre by 0.1 eV, or by 0.3 for an early metal's d and 0.7 for a metal's p."}, "notes": ["Our DFT code projects the states on free atoms' orbitals, made orthogonal by Löwdin's method, and our own script averages over energy, so counts and shares are approximate.", "A shell's centre is the mean energy of the middle 80% of its filled states, over all its element's atoms, and its marks are the means around their 10% and 90% points. Its count includes its share of the bonds, so a formally empty shell has one too.", "Energies are from the Fermi level, and states are counted down to −12 eV, or −17 for Y 4d and Se 4p. A shell may have gaps between its marks, so its centre is a mean and needn't be a level. Weight in a distant band can pull a mark far out, and the centre too.", "Densities of states are of both spins, and are converged to about 5%, except beside narrow peaks and in dips. Those at the Fermi level are averaged over about 0.1 eV, so beside a steep edge they take in its tail.", "The rest of the states lies in shells that aren't named, such as most elements' outer s, or in no orbital, as between the atoms. Most metals' empty p shells aren't projected on, so their neighbours' counts and shares take in part of that weight.", "The d shell of Y is wide enough to take in part of the neighbours' states, so its weight in the filled states and at the Fermi level can be too high.", "These states are calculated without spin–orbit coupling, which would split Se 4p."], "values": {"filled_shells": {"Y 4d": {"electrons_per_atom": 2.0, "centre_eV": -2.76, "lower_mark_eV": -7.3, "upper_mark_eV": -0.3}, "Pd 4d": {"electrons_per_atom": 9.3, "centre_eV": -3.39, "lower_mark_eV": -4.1, "upper_mark_eV": -2.5}, "Se 4p": {"electrons_per_atom": 4.6, "centre_eV": -4.87, "lower_mark_eV": -6.0, "upper_mark_eV": -3.7}}, "states_at_the_fermi_level_per_eV_per_atom": 0.6, "mean_states_per_eV_per_atom_in_ranges_from_the_fermi_level": {"−1.5 to 0 eV": 0.35, "−0.3 to 0 eV": 0.56, "0 to 0.3 eV": 0.65, "0 to 1.5 eV": 0.67}, "shares_at_the_fermi_level_percent": {"Y 4d": 68, "Pd 4d": 5, "Se 4p": 3, "the rest": 24}, "states_at_the_fermi_level_per_eV_per_atom_of_its_element": {"Y 4d": 0.82, "Pd 4d": 0.12, "Se 4p": 0.071}}, "structure": {"cell": {"a": 3.878, "b": 22.729, "c": 4.244}, "sites": [["Y", "4c", 0, 0.0636, 0.25], ["Y", "4c", 0, 0.3204, 0.25], ["Pd", "4c", 0, 0.4558, 0.25], ["Se", "4c", 0, 0.1926, 0.25]], "relaxed_in": "r²SCAN", "starting_structure": "a calculated one from the Alexandria database"}, "ground_state": {"method": "r²SCAN", "program": "our DFT code", "energy_above_hull_meV_per_atom": 15, "magnetic_order": "none"}, "notes_on_the_results": {"notes": ["Within 1.5 eV of the Fermi level the density of states, per eV and atom and averaged over about 0.1 eV, is highest (0.91) at the upper end of that range. Within 1.5 eV of the Fermi level it is lowest (0.045) at −1.30 eV."]}, "run_times": {"this_property": ["Our DFT code, r²SCAN single point with density of states (8 atoms, 9×9×9 k-mesh, 4,624-point k-mesh for the density of states): 58 s on 16 vCPUs (AMD EPYC)."]}}